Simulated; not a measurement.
{"material": "amorphous BeMgO₂ on GaN", "family": "amorphous insulators on GaN and silicon carbide", "design": {"channel": "GaN", "host": "Be", "guest": "Mg", "share": 0.5, "nitrogen": 0}, "what": "one cell of amorphous BeMgO₂", "formula": "Be35Mg35O70", "method": "Quenched from the melt with the learned potential PET-MAD, which also gave the vibrations, and relaxed with its cell in r²SCAN (our DFT code). The gap with vibrations is from one snapshot, so its difference from the gap at rest is noisy. A gap is at Γ. It passes over one filled level for every 20 anions, and up to as many empty ones that are spread over fewer than ten atoms. The optical permittivity is from r²SCAN in VASP.", "check_against_measurements": {"summary": "Barriers for holes were compared with 18 photoemission values from three groups, mostly of simple oxides on GaN. A change of insulator within one group's values was 0.63 eV off, against 1.03 eV for predicting no change, but among the metal oxides alone it was hardly better than predicting no change. Barriers for electrons failed the same check (1.6 eV off, no better than no change), and oxynitrides, the interface's own dipole and the other properties are unchecked.", "properties": {"barrier for holes": {"bar": "missed, with an error in a change of 0.63 eV, where 0.5 was allowed and predicting no change gives 1.03", "least_change_taken_as_resolved": "0.65 eV"}}, "failed": {"barrier for electrons": "an error in a change of 1.63 eV, against a bar of 0.50 and 1.60 for predicting no change"}}, "known_limit": "Against 12 measured cases on GaN and SiC, ten of this method's conduction edges were within about 0.8 eV, as often high as low. MgO's was about 3 eV too low, and that of an oxide of Al and Ti 1.5 eV too high. So a change in the barrier for electrons between insulators was no better than predicting none.", "caveats": ["By our own rule, a cell is partly crystallised if its cations' strongest Bragg peak is over half a perfect crystal's. Glassy ones have 0.15 to 0.4 of it, and some lie between.", "The hybrid's gaps of these glasses can miss those of real films by about 2 eV either way. Silica's is 9.9 eV against a measured 8.9 (Afanas'ev and Stesmans, 2000), and MgO's barriers on GaN are 2.3 eV for holes and 0.1 for electrons, against a measured 1.2 and 2.8 (Supardan and colleagues, 2019)."], "quench_ps": 15.0, "partly_crystallised": false, "density_g_cm3": 2.621, "optical_permittivity_zz": 2.723, "gap_ev": {"r2scan": 3.982, "hse06": 5.039, "dielectric_dependent_pbe0": 6.891, "dielectric_dependent_pbe0_with_vibrations": 6.73}, "cations": {"Be": {"anions_around": 3.457, "median_bond_angstrom": 1.587}, "Mg": {"anions_around": 4.514, "median_bond_angstrom": 2.018}}, "largest_force_left_ev_angstrom": 0.038, "structure_from_learned_potential": {"lattice_angstrom": [[11.316, 0.0, 0.0], [0.0, 11.316, 0.0], [0.0, 0.0, 11.316]], "sites_fractional": [["O", 0.7292, 0.2663, 0.3709], ["O", 0.8862, 0.7101, 0.1204], ["Mg", 0.495, 0.7327, 0.7231], ["Be", 0.4341, 0.374, 0.4124], ["O", 0.5421, 0.9486, 0.8499], ["Mg", 0.9138, 0.1221, 0.8196], ["O", 0.2367, 0.5505, 0.2355], ["O", 0.9416, 0.8032, 0.8389], ["O", 0.9124, 0.3816, 0.2949], ["O", 0.3405, 0.3701, 0.8161], ["Mg", 0.2416, 0.5896, 0.0585], ["O", 0.852, 0.7605, 0.6246], ["O", 0.4134, 0.2949, 0.3083], ["Be", 0.2129, 0.0624, 0.2002], ["Be", 0.737, 0.6454, 0.3714], ["Be", 0.1597, 0.2455, 0.0864], ["Mg", 0.8747, 0.58, 0.5809], ["O", 0.0788, 0.4939, 0.3856], ["Be", 0.0501, 0.4923, 0.7193], ["O", 0.2428, 0.0484, 0.6583], ["Be", 0.2538, 0.1377, 0.5574], ["Mg", 0.0746, 0.4087, 0.2204], ["O", 0.1308, 0.952, 0.8399], ["Be", 0.4085, 0.9194, 0.8454], ["O", 0.9807, 0.8889, 0.4014], ["Mg", 0.3703, 0.6594, 0.261], ["Mg", 0.4999, 0.1503, 0.555], ["O", 0.3604, 0.8498, 0.7369], ["Be", 0.7504, 0.2102, 0.0188], ["O", 0.4998, 0.9914, 0.6175], ["Mg", 0.1818, 0.297, 0.8331], ["Be", 0.5968, 0.9577, 0.7184], ["O", 0.542, 0.889, 0.3998], ["O", 0.7552, 0.4582, 0.632], ["Mg", 0.6713, 0.2014, 0.7759], ["O", 0.1044, 0.4514, 0.8439], ["Be", 0.9279, 0.3314, 0.9888], ["O", 0.555, 0.9, 0.0837], ["O", 0.3505, 0.9589, 0.9614], ["Be", 0.5848, 0.8507, 0.9534], ["O", 0.3113, 0.8206, 0.2858], ["Be", 0.5769, 0.969, 0.5018], ["Be", 0.1464, 0.6074, 0.3311], ["O", 0.3462, 0.4245, 0.4987], ["Mg", 0.3369, 0.4093, 0.2023], ["O", 0.1669, 0.0349, 0.3254], ["Mg", 0.0205, 0.2211, 0.6057], ["O", 0.9455, 0.5881, 0.7456], ["O", 0.1942, 0.6897, 0.4471], ["Be", 0.3437, 0.9424, 0.625], ["Be", 0.4778, 0.554, 0.0852], ["Mg", 0.4709, 0.176, 0.2015], ["Mg", 0.1748, 0.4208, 0.5165], ["Be", 0.6385, 0.667, 0.9211], ["Be", 0.1174, 0.0462, 0.7278], ["O", 0.247, 0.2414, 0.978], ["Mg", 0.751, 0.375, 0.2366], ["O", 0.0799, 0.1758, 0.7769], ["Mg", 0.9069, 0.7607, 0.3073], ["Mg", 0.7189, 0.6636, 0.1502], ["Be", 0.5751, 0.5054, 0.3074], ["O", 0.511, 0.726, 0.8927], ["Be", 0.7181, 0.7585, 0.5865], ["O", 0.2731, 0.668, 0.885], ["O", 0.573, 0.273, 0.6378], ["Mg", 0.7016, 0.4521, 0.9627], ["O", 0.6603, 0.6873, 0.486], ["O", 0.5297, 0.5535, 0.6876], ["O", 0.6116, 0.0911, 0.2499], ["Mg", 0.216, 0.0656, 0.9504], ["Mg", 0.4642, 0.5455, 0.5271], ["Be", 0.8572, 0.5476, 0.8402], ["Be", 0.1523, 0.6651, 0.5763], ["O", 0.8838, 0.4535, 0.9363], ["O", 0.0663, 0.7047, 0.2543], ["Mg", 0.2038, 0.8015, 0.7878], ["Be", 0.0423, 0.4716, 0.9685], ["O", 0.7248, 0.0254, 0.7272], ["Mg", 0.4897, 0.3817, 0.7433], ["O", 0.0711, 0.5751, 0.0523], ["Mg", 0.3821, 0.8813, 0.125], ["Be", 0.6642, 0.5283, 0.7151], ["Mg", 0.6706, 0.3502, 0.5142], ["Be", 0.9438, 0.4927, 0.3695], ["O", 0.4338, 0.6854, 0.4349], ["O", 0.7215, 0.5815, 0.8293], ["O", 0.9745, 0.0195, 0.6642], ["O", 0.6365, 0.8187, 0.6749], ["Mg", 0.629, 0.9185, 0.2462], ["Be", 0.5853, 0.2699, 0.9806], ["Be", 0.6725, 0.1412, 0.3571], ["Mg", 0.9976, 0.0583, 0.362], ["O", 0.6991, 0.3223, 0.0804], ["O", 0.8722, 0.6056, 0.4101], ["O", 0.1671, 0.5455, 0.6444], ["Mg", 0.2579, 0.5213, 0.7974], ["Mg", 0.9569, 0.1002, 0.0909], ["Mg", 0.8108, 0.094, 0.5854], ["O", 0.0869, 0.7582, 0.6571], ["Be", 0.3167, 0.7663, 0.441], ["O", 0.7299, 0.7712, 0.2857], ["Be", 0.5494, 0.7582, 0.4349], ["O", 0.1992, 0.2919, 0.2134], ["O", 0.3702, 0.4599, 0.0345], ["Mg", 0.7786, 0.8597, 0.7764], ["Mg", 0.9865, 0.8749, 0.5705], ["O", 0.387, 0.6921, 0.0836], ["O", 0.7008, 0.5407, 0.2762], ["O", 0.477, 0.5281, 0.2226], ["O", 0.6063, 0.3492, 0.865], ["O", 0.4643, 0.2346, 0.0318], ["Mg", 0.2565, 0.2176, 0.3606], ["O", 0.6143, 0.5835, 0.0354], ["Be", 0.3908, 0.7, 0.948], ["O", 0.9281, 0.9813, 0.9646], ["O", 0.6606, 0.0767, 0.4815], ["Mg", 0.1427, 0.844, 0.342], ["Be", 0.0121, 0.6613, 0.1357], ["O", 0.1705, 0.2414, 0.5195], ["O", 0.9835, 0.401, 0.6283], ["O", 0.9212, 0.1733, 0.4698], ["Be", 0.3623, 0.327, 0.9684], ["Mg", 0.5132, 0.0547, 0.9914], ["Mg", 0.8655, 0.8218, 0.9979], ["O", 0.8317, 0.2373, 0.7028], ["O", 0.7114, 0.792, 0.9357], ["O", 0.3513, 0.0472, 0.1982], ["O", 0.1284, 0.0972, 0.0974], ["O", 0.8998, 0.14, 0.2451], ["O", 0.3586, 0.1246, 0.4684], ["O", 0.0462, 0.3459, 0.0507], ["O", 0.5561, 0.4412, 0.4255], ["Be", 0.967, 0.7243, 0.7296], ["O", 0.6559, 0.1468, 0.9491], ["Be", 0.8744, 0.2349, 0.349], ["Be", 0.0071, 0.9174, 0.8756], ["Be", 0.8573, 0.3641, 0.6662], ["O", 0.3058, 0.8803, 0.5095], ["Mg", 0.3512, 0.9768, 0.37], ["O", 0.8775, 0.2093, 0.9734]]}, "structure_after_r2scan": {"lattice_angstrom": [[11.471, 0.15, -0.108], [0.15, 11.317, 0.086], [-0.108, 0.086, 11.162]], "sites_fractional": [["O", 0.7315, 0.2656, 0.37], ["O", 0.8868, 0.702, 0.1196], ["Mg", 0.4945, 0.7358, 0.7191], ["Be", 0.4389, 0.3752, 0.4122], ["O", 0.5418, 0.9507, 0.8505], ["Mg", 0.9141, 0.1215, 0.8191], ["O", 0.2453, 0.5552, 0.238], ["O", 0.9402, 0.802, 0.8423], ["O", 0.9134, 0.3813, 0.2981], ["O", 0.3393, 0.3665, 0.8119], ["Mg", 0.2426, 0.5925, 0.0588], ["O", 0.8501, 0.7645, 0.6242], ["O", 0.417, 0.2932, 0.3107], ["Be", 0.2136, 0.0626, 0.2024], ["Be", 0.7407, 0.649, 0.3702], ["Be", 0.1617, 0.2456, 0.0839], ["Mg", 0.868, 0.58, 0.5824], ["O", 0.082, 0.4948, 0.3779], ["Be", 0.0468, 0.4917, 0.7195], ["O", 0.2333, 0.0451, 0.6571], ["Be", 0.248, 0.1375, 0.5577], ["Mg", 0.0705, 0.4063, 0.2162], ["O", 0.128, 0.9495, 0.8442], ["Be", 0.4103, 0.921, 0.8459], ["O", 0.9826, 0.8874, 0.4008], ["Mg", 0.375, 0.6599, 0.2607], ["Mg", 0.4956, 0.1527, 0.5527], ["O", 0.3595, 0.8523, 0.7382], ["Be", 0.7515, 0.2082, 0.0228], ["O", 0.5004, 0.9945, 0.6168], ["Mg", 0.1825, 0.2946, 0.827], ["Be", 0.5966, 0.9603, 0.7186], ["O", 0.5421, 0.89, 0.4004], ["O", 0.7506, 0.459, 0.6337], ["Mg", 0.6708, 0.1999, 0.7764], ["O", 0.1052, 0.4496, 0.8454], ["Be", 0.9257, 0.329, 0.9864], ["O", 0.5544, 0.8985, 0.0862], ["O", 0.3519, 0.9613, 0.9606], ["Be", 0.5844, 0.8507, 0.9554], ["O", 0.3114, 0.8201, 0.2857], ["Be", 0.5771, 0.9711, 0.5023], ["Be", 0.1513, 0.608, 0.3278], ["O", 0.3493, 0.4233, 0.4975], ["Mg", 0.3391, 0.4113, 0.2012], ["O", 0.1659, 0.0303, 0.3256], ["Mg", 0.0195, 0.2282, 0.6025], ["O", 0.9432, 0.589, 0.7473], ["O", 0.1977, 0.6875, 0.4488], ["Be", 0.335, 0.942, 0.6254], ["Be", 0.4798, 0.5524, 0.0839], ["Mg", 0.4692, 0.1749, 0.2007], ["Mg", 0.1811, 0.4249, 0.5127], ["Be", 0.6368, 0.6671, 0.9207], ["Be", 0.1103, 0.044, 0.7284], ["O", 0.2488, 0.2411, 0.9763], ["Mg", 0.7529, 0.3788, 0.2368], ["O", 0.0775, 0.1756, 0.7763], ["Mg", 0.9106, 0.76, 0.3066], ["Mg", 0.7194, 0.6658, 0.147], ["Be", 0.5785, 0.5075, 0.3098], ["O", 0.51, 0.7289, 0.8917], ["Be", 0.718, 0.7617, 0.586], ["O", 0.274, 0.6679, 0.8831], ["O", 0.5703, 0.2721, 0.6362], ["Mg", 0.7013, 0.4511, 0.9604], ["O", 0.665, 0.6883, 0.4853], ["O", 0.5266, 0.5546, 0.6885], ["O", 0.6145, 0.0928, 0.2449], ["Mg", 0.2157, 0.0657, 0.9489], ["Mg", 0.4618, 0.544, 0.5274], ["Be", 0.8546, 0.5504, 0.8409], ["Be", 0.1501, 0.6638, 0.5768], ["O", 0.8824, 0.4525, 0.9354], ["O", 0.07, 0.7084, 0.2501], ["Mg", 0.2046, 0.8042, 0.7866], ["Be", 0.0439, 0.4651, 0.9698], ["O", 0.7229, 0.0246, 0.728], ["Mg", 0.4869, 0.3816, 0.7414], ["O", 0.0738, 0.564, 0.0594], ["Mg", 0.3834, 0.8829, 0.1251], ["Be", 0.6601, 0.5283, 0.7153], ["Mg", 0.6724, 0.3457, 0.5169], ["Be", 0.9477, 0.4925, 0.3705], ["O", 0.4378, 0.6873, 0.4373], ["O", 0.7192, 0.5838, 0.8281], ["O", 0.9708, 0.0157, 0.6706], ["O", 0.6354, 0.8187, 0.6746], ["Mg", 0.6308, 0.9197, 0.2478], ["Be", 0.5868, 0.2708, 0.9816], ["Be", 0.6738, 0.1425, 0.3542], ["Mg", 0.0, 0.0569, 0.3625], ["O", 0.6996, 0.322, 0.0813], ["O", 0.8762, 0.6061, 0.4098], ["O", 0.1618, 0.5417, 0.6435], ["Mg", 0.2553, 0.5195, 0.8], ["Mg", 0.9615, 0.1022, 0.0897], ["Mg", 0.8103, 0.0936, 0.5864], ["O", 0.0853, 0.7564, 0.659], ["Be", 0.3176, 0.7649, 0.4401], ["O", 0.7351, 0.7739, 0.2831], ["Be", 0.5508, 0.7588, 0.4376], ["O", 0.2028, 0.2959, 0.2111], ["O", 0.3703, 0.4609, 0.0308], ["Mg", 0.7776, 0.8581, 0.7757], ["Mg", 0.9822, 0.8748, 0.5721], ["O", 0.3884, 0.6935, 0.0826], ["O", 0.7008, 0.5443, 0.2787], ["O", 0.4799, 0.5256, 0.2224], ["O", 0.6059, 0.3507, 0.8637], ["O", 0.4663, 0.235, 0.0289], ["Mg", 0.2605, 0.2245, 0.3617], ["O", 0.6138, 0.5818, 0.0351], ["Be", 0.3916, 0.7007, 0.9458], ["O", 0.9299, 0.9798, 0.9687], ["O", 0.6596, 0.0769, 0.4797], ["Mg", 0.1437, 0.8437, 0.3415], ["Be", 0.0133, 0.657, 0.1355], ["O", 0.1694, 0.2475, 0.5205], ["O", 0.9755, 0.4028, 0.6307], ["O", 0.9226, 0.1692, 0.4713], ["Be", 0.362, 0.3254, 0.9654], ["Mg", 0.5175, 0.0565, 0.9915], ["Mg", 0.8641, 0.823, 0.0015], ["O", 0.8268, 0.2372, 0.7], ["O", 0.7102, 0.7899, 0.9408], ["O", 0.3506, 0.0493, 0.2017], ["O", 0.1308, 0.0996, 0.0964], ["O", 0.9023, 0.1417, 0.2429], ["O", 0.3523, 0.1225, 0.4715], ["O", 0.0439, 0.3381, 0.0484], ["O", 0.5574, 0.4413, 0.4279], ["Be", 0.9673, 0.7237, 0.7321], ["O", 0.6575, 0.1465, 0.9522], ["Be", 0.8746, 0.233, 0.3491], ["Be", 0.0058, 0.9149, 0.8779], ["Be", 0.8529, 0.3653, 0.6693], ["O", 0.3047, 0.8774, 0.5103], ["Mg", 0.3493, 0.975, 0.3722], ["O", 0.8747, 0.209, 0.9708]]}, "run_times": ["r²SCAN and HSE06 on the channel's crystal in our DFT code (4 atoms): 11 s on 16 vCPUs (Intel Xeon).", "melt, quench and vibrations of the glass with PET-MAD, 6 runs (140 atoms): 1,438 to 3,359 s each on 4 vCPUs (AMD EPYC, Intel Xeon).", "r²SCAN relaxation of the glass in our DFT code, 6 runs (140 atoms): 114 to 483 s each on 16 vCPUs (AMD EPYC, Intel Xeon).", "levels of the glass in our DFT code, once with HSE06 and twice with dielectric-dependent PBE0, 6 runs (140 atoms): 265 to 585 s each on 16 vCPUs (AMD EPYC, Intel Xeon).", "melt and quench of the insulator on the channel with PET-MAD, 10 runs (325 atoms): 763 to 2,789 s each on 16 vCPUs (AMD EPYC, Intel Xeon).", "r²SCAN relaxation of the stack in our DFT code, 10 runs (415 atoms): 359 to 838 s each on 16 vCPUs (AMD EPYC, Intel Xeon)."]}